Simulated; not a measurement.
{"formula": "TaNi5Al4", "space_group": "P4/mmm", "property": "relaxed structure and formation energy", "method": {"name": "r²SCAN", "program": "dft", "known_error": "On alloys and other crystals with few anions or none in our tests, it missed measured formation enthalpies by 0.05 eV per atom and volumes by 1.5% on average. Its competing phases and elements may have used any of our builds. Put on one zero, their energies agreed within 0.13 meV per atom in nine of ten, but about one magnetic run in fifty ended in another state."}, "notes": ["A learned potential took the relaxation's first steps, and DFT finished it. No distortion of lower symmetry was looked for, except any that an order of spins or orbitals brings, so the crystal may be unstable against one.", "The values with spin–orbit coupling rest on a further run, with no atom moved. All the others leave it out.", "The hull is built from a list of measured and predicted phases of these elements, in the same method. Most of those were relaxed by a learned potential and then loosely by DFT, which in a few left the potential's cell as it was.", "In our tests the cohesive energies of 22 transition metals missed by 0.4 eV per atom on average, and a compound carries its elements' errors in proportion.", "The states at the Fermi level are averaged over about 0.1 eV.", "A label such as Ni1 counts that element's sites, in the structure's order.", "The formation energy is relative to bcc Ta, ferromagnetic fcc Ni and fcc Al.", "Our list of phases has no other structure of this formula, so none was compared."], "structure": {"cell": {"a": 2.831, "c": 15.199}, "sites": [["Ta", "1a", 0, 0, 0], ["Ni", "1d", 0.5, 0.5, 0.5], ["Ni", "2h", 0.5, 0.5, 0.1192], ["Ni", "2h", 0.5, 0.5, 0.3083], ["Al", "2g", 0, 0, 0.2124], ["Al", "2g", 0, 0, 0.4043]], "relaxed_in": "r²SCAN", "before_relaxation": {"source": "a calculated one from the Alexandria database", "space_group": "P4/mmm", "cell": {"a": 2.846, "c": 15.478}, "sites": [["Ta", "1a", 0, 0, 0], ["Ni", "1d", 0.5, 0.5, 0.5], ["Ni", "2h", 0.5, 0.5, 0.1192], ["Ni", "2h", 0.5, 0.5, 0.3083], ["Al", "2g", 0, 0, 0.2127], ["Al", "2g", 0, 0, 0.4043]]}}, "values": {"formation_energy_eV_per_atom": -0.577, "energy_above_hull_meV_per_atom": 23, "cohesive_energy_eV_per_atom": 5.14, "band_gap_eV": 0.0, "states_at_fermi_level_per_eV_per_atom": 0.54, "unenhanced_sommerfeld_coefficient_mJ_per_K2_per_mol_of_atoms": 1.27, "density_g_per_cm3": 7.94, "volume_Å3_per_atom": 12.18, "magnetic_order": "none", "formation_energy_with_spin_orbit_eV_per_atom": -0.577, "band_gap_with_spin_orbit_eV": 0.0, "states_at_fermi_level_with_spin_orbit_per_eV_per_atom": 0.54, "dimensions_of_bonding": 3, "is_polar": false, "nearest_neighbours_Å": {"Ni–Al": 2.45, "Ta–Ni": 2.7}, "neighbours": {"Ta": "8 Ni at 2.70 Å and 4 Ta at 2.83 Å", "Ni1": "8 Al at 2.47 Å and 6 Ni (4 at 2.83 and 2 at 2.91 Å)", "Ni2": "4 Al at 2.45 Å, 4 Ta at 2.70 Å and 5 Ni (4 at 2.83 and 1 at 2.87 Å)", "Ni3": "8 Al at 2.48 Å and 6 Ni (4 at 2.83, 1 at 2.87 and 1 at 2.91 Å)", "Al1": "8 Ni (4 at 2.45 and 4 at 2.48 Å) and 4 Al at 2.83 Å", "Al2": "8 Ni (4 at 2.47 and 4 at 2.48 Å) and 6 Al (4 at 2.83, 1 at 2.91 and 1 at 2.92 Å)"}, "shortest_distances_of_other_pairs_Å": {"Ta–Al": 3.23}, "lowest_mixture_of_other_formulas": [{"formula": "NiAl", "space_group": "Pm-3m", "share_of_atoms": 0.6, "formation_energy_eV_per_atom": -0.676, "structure_is_from": "the Materials Project"}, {"formula": "Ni2TaAl", "space_group": "P6_3/mmc", "share_of_atoms": 0.4, "formation_energy_eV_per_atom": -0.488, "structure_is_from": "Alexandria"}], "energy_above_that_mixture_meV_per_atom": 23}, "notes_on_the_results": {"notes": ["The relaxed crystal is itself among the listed phases, one from Alexandria.", "No lower state came from starting with parallel or opposed spins."]}, "run_times": {"relaxation_and_ground_state": ["The learned potential PET-OMat, first guess at the structure, which DFT may not use (10 atoms): 10 s on 4 vCPUs (AMD EPYC).", "r²SCAN single point, 10 runs: from 6 s (10 atoms, 288 k-points, light settings) to 49 s (20 atoms, 144 k-points, spin-polarised, light settings) on 4 vCPUs (AMD EPYC), summing to 4.1 min.", "r²SCAN single point (20 atoms, 144 k-points, spin-polarised, light settings): 6 s on 16 vCPUs (AMD EPYC).", "r²SCAN relaxation, 2 runs (10 atoms): 4 s (507 k-points, 6 steps) and 5 s (864 k-points, 4 steps) on 16 vCPUs (AMD EPYC).", "r²SCAN single point with band energies (10 atoms, 392 k-points, bands at 175 k-points): 9 s on 16 vCPUs (Intel Xeon).", "r²SCAN single point with density of states (10 atoms, 162 k-points, 1,296-point k-mesh for the density of states): 18 s on 4 vCPUs (Intel Xeon).", "r²SCAN+SOC single point with density of states (10 atoms, 162 k-points, 1,296-point k-mesh for the density of states): 25 s on 16 vCPUs (Intel Xeon).", "Together these used 31 vCPU-minutes."]}}